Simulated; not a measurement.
{"formula": "C10H16O5", "space_group": "P1", "property": "band gap", "method": {"name": "HSE06, without phonons or spin–orbit coupling, but for the values that name the coupling", "program": "dft", "known_error": "In our tests on crystals of molecules or rare-gas atoms, HSE06's gap was 2 to 4.6 eV narrower than our G₀W₀'s and 3.8 narrower than one measured band gap, though 0.3 above one edge of absorption."}, "notes": ["Coordinates of k are in the reciprocal axes of the conventional cell."], "structure": {"cell": {"a": 5.884, "b": 6.654, "c": 7.183, "alpha": 73.98, "beta": 73.5, "gamma": 70.57}, "sites": [["C", "1a", 0, 0, 0], ["C", "1a", 0.0224, 0.9419, 0.8034], ["C", "1a", 0.1078, 0.5366, 0.6857], ["C", "1a", 0.2888, 0.6726, 0.6155], ["C", "1a", 0.4064, 0.3347, 0.1703], ["C", "1a", 0.658, 0.1897, 0.1978], ["C", "1a", 0.7506, 0.2386, 0.3525], ["C", "1a", 0.8146, 0.8332, 0.8539], ["C", "1a", 0.844, 0.6812, 0.7217], ["C", "1a", 0.876, 0.8338, 0.1548], ["H", "1a", -0.0035, 0.0873, 0.6856], ["H", "1a", 0.1367, 0.441, 0.5752], ["H", "1a", 0.1443, 0.4235, 0.8231], ["H", "1a", 0.1778, 0.9943, 0.0242], ["H", "1a", 0.2705, 0.3129, 0.3082], ["H", "1a", 0.353, 0.2938, 0.055], ["H", "1a", 0.3939, 0.8649, 0.3696], ["H", "1a", 0.4092, 0.5045, 0.1279], ["H", "1a", 0.4797, 0.571, 0.6043], ["H", "1a", 0.6227, 0.2178, 0.4957], ["H", "1a", 0.6372, 0.9592, 0.8567], ["H", "1a", 0.7149, 0.5832, 0.7919], ["H", "1a", 0.7633, 0.4056, 0.3083], ["H", "1a", 0.7936, 0.7796, 0.5826], ["H", "1a", 0.9312, 0.1261, 0.3672], ["H", "1a", 0.9812, 0.7256, 0.2643], ["O", "1a", 0.2607, 0.796, 0.7589], ["O", "1a", 0.2522, 0.8065, 0.432], ["O", "1a", 0.6518, 0.9662, 0.2516], ["O", "1a", 0.8247, 0.205, 0.0109], ["O", "1a", 0.8257, 0.7094, 0.0526]], "relaxed_in": "r²SCAN+rVV10", "starting_structure": "a measured one from the Crystallography Open Database"}, "values": {"band_gap_eV": 7.07, "gap_type": "indirect", "valence_top_at": "zone-boundary point k = (0, 0.5, 0.5)", "conduction_bottom_at": "Γ", "least_direct_gap_eV": 7.22, "least_direct_gap_at": "Γ", "band_gap_with_spin_orbit_eV": 7.07}, "ground_state": {"method": "r²SCAN+rVV10", "program": "dft", "energy_above_hull_meV_per_atom": 186, "band_gap_eV": 5.84, "magnetic_order": "none"}, "notes_on_the_results": {"notes": ["Spin–orbit coupling doesn't change the gap in r²SCAN on this structure, and so is taken not to change HSE06's.", "The remaining notes are on the crystal's structure and ground state.", "Its volume ends 7% smaller than in the measured structure from which it began. The calculation leaves out thermal and zero-point expansion."]}, "run_times": {"this_property": ["HSE06 single point with band energies (31 atoms, 24 k-points, bands at 4 k-points): 30 s on 16 vCPUs (Intel Xeon).", "r²SCAN single point, 2 runs (31 atoms): 10 s (48 k-points) and 25 s (175 k-points) on 16 vCPUs (Intel Xeon).", "r²SCAN single point with band energies, 2 runs (31 atoms, 48 k-points): 8 s (bands at 14 k-points) and 15 s (bands at 155 k-points) on 16 vCPUs (Intel Xeon).", "r²SCAN+SOC single point with band energies (31 atoms, 48 k-points, with a search for the band edges over many further k-points): 39 s on 16 vCPUs (AMD EPYC).", "Together these used 34 vCPU-minutes.", "Of these, the runs added for a study of the band edges with spin–orbit coupling (methods run: r²SCAN, r²SCAN+SOC) used 26 vCPU-minutes.", "A calculation may also rest on runs that weren't added for it."]}}